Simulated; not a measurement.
{"formula": "Ba3Sr5Ti8O24", "space_group": "P4/mmm", "property": "refractive index and optical absorption", "method": {"name": "r²SCAN by independent particles, moved to HSE06's gap, without excitons, local fields, phonons or spin–orbit coupling", "program": "dft", "known_error": "In our tests on 54 crystals with direct gaps over 1.2 eV, it missed the refractive index measured below the gap by 3% on average, while Abbe numbers were about a quarter too high, and absorption near the edge was often only half the measured."}, "notes": ["The onsets share the error of HSE06's gap. In our tests on 25 oxides of early transition metals to which it gave 2 to 4 eV, HSE06 missed the measured gap, mostly an edge of absorption, by 0.4 eV on average, and was usually too wide.", "The remaining notes are on the crystal's structure and ground state.", "The gap in r²SCAN is typically 20 to 30% too narrow, by our tests."], "structure": {"cell": {"a": 7.88, "c": 7.879}, "sites": [["Ba", "1a", 0, 0, 0], ["Ba", "2f", 0, 0.5, 0], ["Sr", "1b", 0, 0, 0.5], ["Sr", "1c", 0.5, 0.5, 0], ["Sr", "1d", 0.5, 0.5, 0.5], ["Sr", "2e", 0, 0.5, 0.5], ["Ti", "8r", 0.2513, 0.2513, 0.2538], ["O", "4j", 0.2534, 0.2534, 0], ["O", "4k", 0.2515, 0.2515, 0.5], ["O", "8s", 0.251, 0, 0.2575], ["O", "8t", 0.2528, 0.5, 0.2554]], "relaxed_in": "r²SCAN", "starting_structure": "a calculated one from the Materials Project"}, "values": {"refractive_index_at_long_wavelengths": 2.26, "electronic_permittivity": 5.1, "refractive_index_at_589_nm": 2.35, "birefringence_at_long_wavelengths": 0.001, "birefringence_at_589_nm": 0.002, "abbe_number": 17, "onset_of_direct_absorption_at_1_per_μm_eV": 3.57, "onset_above_band_gap_eV": 0.28, "onset_of_direct_absorption_at_10_per_μm_eV": 3.95, "direct_absorption_at_589_nm_per_μm": 0, "efficiency_of_an_ideal_solar_cell_0.5_μm_thick_by_direct_absorption_percent": 0.9}, "ground_state": {"method": "r²SCAN", "program": "dft", "energy_above_hull_meV_per_atom": 5, "magnetic_order": "none"}, "notes_on_the_results": {"notes": ["Every transition is moved up by 1.07 eV, which makes the least direct gap 3.29 eV, as in HSE06. That is also its band gap. The calculated cell is nearly 4 copies of a smaller one, whose bands it folds together, so the least direct gap here may be an indirect gap of that smaller cell.", "The transition across r²SCAN's least direct gap, at Γ in this cell's folded zone, is forbidden or nearly so: its Kane energy 2|p|²/m is under 0.01 eV. The first transition at that point whose mean Kane energy is 1 eV or more lies 0.27 eV higher.", "Up to 10 eV, the mean ε₂, smoothed by 0.1 eV, has peaks of 8.6 at 5.7 eV and 4.3 at 9.0 eV."]}, "run_times": {"this_property": ["HSE06 single point with band energies (40 atoms, 3×3×3 k-mesh, bands at 4 k-points): 42 s on 16 vCPUs (AMD EPYC).", "r²SCAN single point with independent-particle optics (40 atoms, 36 k-points, 350 bands, k·p interpolation between the k-points): 4.3 min on 4 vCPUs (AMD EPYC).", "r²SCAN single point with independent-particle optics (40 atoms, 36 k-points, 1 k-point for the optics, 135 empty bands): 53 s on 4 vCPUs (AMD EPYC).", "Together these used 32 vCPU-minutes."]}}